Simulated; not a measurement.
{"formula": "Cs2WBr2Cl4", "space_group": "I4/mmm", "property": "electric field gradients and quadrupole couplings", "method": {"name": "r²SCAN+U+rVV10 (U = 3 eV on W)", "program": "dft", "known_error": "In our tests on 74 crystals, none a known magnet or with a U, 83 quadrupole couplings lay typically 10% from the measured ones, but small ones can be far off, and in four salts with nearly degenerate d orbitals Fe's Mössbauer splittings were mostly 1.6 to 3 times too large."}, "notes": ["The gradients are for atoms at rest. Vzz is the tensor's principal value of largest size. A coupling is the size of eQVzz/h, for the isotope's tabulated quadrupole moment Q (Stone, IAEA, INDC(NDS)-0833, 2021).", "Spin–orbit coupling is left out, which can move the gradients at and beside W. In our tests it moved some heavy elements' by next to nothing, and Bi's in Bi₂Se₃ by over half.", "We haven't compared a gradient at W with measurement, so the known error doesn't cover it.", "The gradients are those of the magnetic state, whose order, uneven filling of the orbitals or slight distortion can give a site a gradient or an asymmetry that the structure's symmetry forbids. Where it makes a site's atoms differ, the largest is given. An NQR line leaves out the hyperfine field of that order, which would split it.", "The remaining notes are on the crystal's structure and ground state.", "The magnetic orders were compared without spin–orbit coupling, which is strong on W, and can change which is lowest.", "r²SCAN+U+rVV10 can choose the wrong magnetic order, or give one to a crystal that really has none."], "caution": "The crystal's structure or ground state is in some doubt; see the notes after the results.", "structure": {"cell": {"a": 7.325, "c": 10.472}, "sites": [["Cs", "4d", 0, 0.5, 0.25], ["W", "2a", 0, 0, 0], ["Br", "4e", 0, 0, 0.2475], ["Cl", "8h", 0.2304, 0.2304, 0]], "relaxed_in": "r²SCAN+U+rVV10 (U = 3 eV on W)", "starting_structure": "a calculated one from the Alexandria database"}, "values": {"sites": {"Cs": {"Vzz_1e21_V_per_m2": 3.17, "asymmetry": 0.0, "isotope": "133Cs", "quadrupole_coupling_size_MHz": 0.263, "highest_NQR_line_MHz": 0.056}, "W": {"Vzz_1e21_V_per_m2": -22.8, "asymmetry": 0.0}, "Br": {"Vzz_1e21_V_per_m2": 27.9, "asymmetry": 0.0, "isotope": "79Br", "quadrupole_coupling_size_MHz": 209, "highest_NQR_line_MHz": 104}, "Cl": {"Vzz_1e21_V_per_m2": 11.5, "asymmetry": 0.5, "Vzz_axis": "at right angles to c (towards a neighbouring W)", "isotope": "35Cl", "quadrupole_coupling_size_MHz": 22.7, "highest_NQR_line_MHz": 11.8}}}, "ground_state": {"method": "r²SCAN+U+rVV10", "program": "dft", "energy_above_hull_meV_per_atom": 0, "magnetic_order": "antiferromagnetic"}, "notes_on_the_results": {"notes": ["By Löwdin's projections, Cl's p orbital along the axis of Vzz holds 1.68 electrons, and the two across it 1.85 each on average. These counts move charge from anions to cations, so they compare only between sites with like neighbours, and to about 0.03 electron. In our tests an imbalance of under 0.2 electron followed the gradient poorly.", "The remaining notes are on the crystal's structure and ground state.", "The electrons with a U may settle in several states, and this is the lowest that a search found in this cell.", "The gap in r²SCAN+U+rVV10 may be too narrow, but a U on Mo or W can also open a gap in a crystal that is really a metal."]}, "run_times": {"this_property": ["r²SCAN+U+rVV10 single point with electric field gradients (18 atoms, 64 k-points, spin-polarised): 19 s on 16 vCPUs (Intel Xeon).", "r²SCAN+U+rVV10 single point (18 atoms, 64 k-points, spin-polarised): 23 s on 16 vCPUs (Intel Xeon).", "Together these used 11 vCPU-minutes."]}}